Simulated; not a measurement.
{"material": "amorphous Ti₄₉B₃₁Ta₂₀", "nominal_atomic_percent": {"B": 31.0, "Ta": 20.0, "Ti": 49.0}, "how_its_cells_were_made": "The learned potential PET-MAD-S 1.6 cooled 6 melts of about 100 atoms (starting temperature 3900 to 4500 K) at 110 to 120 K/ps, with its pressure corrected to DFT's, to 45% of their starting temperature, and then to 300 K in a few ps. VASP, in r²SCAN at one k-point, without spin, then relaxed each glass's atoms and volume at 0 K. So fast a quench leaves more disorder than a real glass has, and the composition may really crystallise or unmix.", "cell": "Number 2 of 6. One cell's values scatter about the glass's.", "atoms_in_the_cell": {"B": 32, "Ta": 20, "Ti": 50}, "structure": {"method": "A learned potential's quench, relaxed in r²SCAN by VASP.", "cubic_cell_side_angstrom": 11.214, "positions_angstrom": {"B": [[3.49, 5.62, 8.9], [0.91, 3.97, 9.59], [11.1, 5.86, 4.4], [7.03, 1.41, 10.84], [3.46, 8.38, 2.94], [11.09, 7.63, 4.3], [9.51, 8.38, 4.22], [10.89, 7.48, 7.52], [1.09, 4.8, 1.35], [5.99, 6.66, 3.19], [1.79, 10.65, 6.49], [3.42, 9.75, 6.65], [7.0, 3.31, 3.74], [3.57, 2.52, 5.94], [9.3, 6.38, 0.27], [10.49, 1.65, 6.4], [1.36, 10.24, 9.79], [8.71, 8.72, 2.71], [0.02, 2.39, 4.97], [7.24, 5.98, 8.92], [0.75, 0.08, 1.96], [9.79, 0.04, 6.16], [1.59, 5.04, 4.44], [1.27, 3.75, 7.94], [4.09, 1.54, 7.2], [6.97, 10.43, 8.47], [9.49, 4.96, 4.4], [3.11, 2.46, 0.04], [5.29, 5.19, 6.15], [9.99, 1.32, 9.53], [3.98, 1.34, 10.26], [5.2, 8.11, 2.89]], "Ta": [[10.83, 8.71, 9.46], [8.92, 2.57, 4.87], [3.31, 3.08, 8.85], [0.47, 6.67, 0.16], [5.26, 6.79, 10.11], [11.14, 3.97, 3.1], [5.36, 10.42, 2.87], [2.01, 8.99, 4.77], [6.55, 1.05, 4.43], [6.67, 7.09, 7.03], [5.49, 4.63, 8.41], [5.43, 3.06, 11.0], [1.23, 5.97, 8.63], [7.45, 5.21, 11.03], [7.2, 8.25, 4.33], [3.11, 11.16, 8.49], [1.61, 1.84, 6.81], [9.52, 8.67, 0.56], [0.42, 0.26, 4.68], [4.82, 3.47, 4.32]], "Ti": [[3.63, 0.42, 5.18], [2.8, 7.98, 10.03], [5.65, 10.89, 10.83], [4.14, 1.74, 2.1], [7.14, 5.4, 4.63], [10.37, 3.07, 8.3], [8.54, 4.11, 2.27], [9.18, 2.14, 0.26], [8.61, 9.34, 7.38], [11.09, 11.21, 8.03], [9.61, 6.61, 2.71], [5.85, 4.65, 2.16], [4.63, 8.81, 5.06], [5.8, 1.29, 8.82], [2.73, 4.83, 10.96], [7.81, 10.55, 1.53], [8.23, 1.08, 7.31], [1.57, 8.97, 1.03], [2.1, 2.62, 4.22], [4.09, 6.64, 1.47], [1.21, 1.76, 9.87], [2.7, 11.21, 0.25], [10.54, 4.34, 11.18], [0.03, 4.26, 6.03], [2.97, 4.6, 6.48], [5.89, 2.71, 6.48], [4.48, 8.97, 0.77], [10.85, 9.19, 5.96], [9.49, 6.17, 8.93], [7.57, 8.26, 9.83], [6.95, 1.86, 1.93], [1.23, 2.26, 1.31], [8.44, 11.02, 9.97], [9.96, 1.14, 2.52], [5.08, 9.14, 8.5], [1.69, 8.79, 7.81], [7.89, 3.05, 9.41], [8.12, 4.45, 7.07], [7.03, 7.56, 1.45], [1.27, 6.78, 5.93], [2.97, 4.29, 2.46], [10.93, 11.1, 0.01], [5.77, 10.78, 6.58], [4.01, 6.27, 4.35], [1.48, 6.74, 2.86], [10.89, 9.47, 2.82], [9.41, 6.73, 5.87], [8.7, 10.6, 4.33], [2.64, 10.73, 2.85], [3.86, 7.11, 7.18]]}}, "density": {"method": "The volume that VASP's r²SCAN gave after the learned potential's quench.", "known_error": "Against 31 measured amorphous metals it was 3% high on average, and its root-mean-square error in a change was 9%.", "g_per_cm3": 7.49}, "resistivity": {"method": "Calculated by the Kubo–Greenwood formula, in r²SCAN without spin, by our plane-wave PAW DFT code, at 500 eV on a shifted 3×3×3 mesh. The formula's delta function is broadened to a half-width of 0.1 eV at 1/e of its height. The conductivity is averaged over the axes. The structure is VASP's relaxed one, with no thermal motion, so the temperature enters only by the Fermi function. Spin–orbit coupling, localisation beyond the cell, and a real sample's impurities, voids and surfaces are left out.", "known_error": "It narrowly missed our bar on 93 measured amorphous metals with under 40% of Mn, Fe and Co. It was about 10% low on average, and the root-mean-square error of the logarithm was 26% (32% among films), against 53% for one constant. By a split made afterwards, the 71 that are based on transition metals give 21% against 28%, with 83% of clearly different pairs in the right order, where our bar is 85%. All ten that measure over 300 µΩ cm came out at 0.4 to 0.7 of that. Only one of the 93 held nitrogen, and none was a boride or phosphide of an early transition metal.", "at_300_k_microohm_cm": 202.0, "at_other_broadenings_microohm_cm": {"0.05 eV": 212.0, "0.2 eV": 194.0, "0.4 eV": 182.0}, "notes_on_the_results": {"cautions": ["The ten checked alloys that were calculated at over 200 µΩ cm came out at 0.5 to 1.4 of their measured values, and mostly too low."]}}, "density_of_states": {"method": "Our sums over the same levels, in r²SCAN without spin, by our plane-wave PAW DFT code, each broadened by exp(−x²/s²) with s = 0.15 eV, and counting both spins.", "known_error": "It wasn't checked against measurements. A measured Sommerfeld coefficient is larger than the bare one, by the electrons' coupling to vibrations and spins.", "at_the_fermi_level_per_ev_and_atom": 0.74}, "run_times": ["r²SCAN ground state and Kubo–Greenwood sums in our DFT code (102 atoms): 162 s on 16 vCPUs (AMD EPYC)."]}